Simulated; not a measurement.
{"material": "amorphous SiO₂/largely crystalline HfO₂ with an oxide layer of 75% Ra and 25% Y", "family": "dipole layers between amorphous silica and largely crystalline hafnia", "design": {"dopant": "Ra", "codopant": "Y", "share": 25}, "added_cations_1e14_per_cm2": {"Ra": 5.44, "Y": 1.81}, "method": "Learned potentials made this structure. NEP89 quenched the two films, and PET-MAD relaxed them, and then, with every mass set to 25 u, melted the middle of the stack at 5000 K, held it at 3200 K for 4.5 ps, cooled it to 1400 K in 9 ps and then to 100 K, and relaxed it. r²SCAN at 500 eV (PAW, Γ point, dipole correction) then relaxed it for up to 12 steps, towards 0.12 eV/Å. Atoms tagged 0 stayed where the potentials put them, and those tagged 2 moved as one body. The undoped stacks' and crystalline oxides' values were calculated beforehand in the DFT code, with the same PAW files. A threshold shift is the vacuum step of a blank, which is the same stack with a layer of HfO₂, less this stack's.", "check_against_measurements": "This method missed its check: for six elements, differences between mean shifts were 0.32 V off, where 0.25 was allowed and predicting no change gives 0.44. That supports a large change's direction, and not its size. The other quantities are unchecked. No measured shift was compared for Ra. Measured with Y alone, in other stacks: −0.14 V for 0.1 nm of its oxide, and −0.22 V for 0.7 nm (Zheng et al., IEEE Transactions on Electron Devices, 2022).", "limits": "There is no silicon channel, gate metal or fixed charge, and the layer was put at the interface by hand. The potentials have no explicit long-range electrostatics. PET-MAD's energies favour large dipoles more than r²SCAN's do, so it probably exaggerates differences between layers. The slab's free faces can set its gap. The melt's height is fixed by an assumed volume for each oxide, which the added thickness mostly repeats.", "note": "This is one small glass. Its step scatters from glass to glass by 0.6 to 1.2 V, depending on the layer, so only the mean of many is a prediction. A state's shares are as the DFT code divides it among the atoms, and another division would give other shares.", "zero_of_the_shifts": "The blank only adds HfO₂ to HfO₂, which should shift nothing, yet its vacuum step lies 0.26 ± 0.05 V from that of the stack with no layer, for an unknown cause. So the zero of these shifts is unsure by about that much, and those from the blank were mostly more negative than the measured ones.", "threshold_shift_of_all_cells_V": {"mean": -0.952, "standard_error": 0.089, "cells": 128, "mean_from_the_stack_with_no_layer": -0.687}, "r2SCAN": {"vacuum_step_hafnia_less_silica_eV": -1.47, "slab_gap_eV": 3.367, "highest_filled_state_shares": {"O": 0.91, "Si": 0.01, "Hf": 0.01, "Ra": 0.06, "Y": 0.02}, "lowest_empty_state_shares": {"O": 0.41, "Si": 0.0, "Hf": 0.59, "Ra": 0.0, "Y": 0.0}, "threshold_shift_V": 0.453, "largest_force_left_eV_per_angstrom": 0.054, "dopants": {"Ra": {"effective_coordination_number": 5.39, "oxygen_bond_angstrom": 2.776, "share_of_its_oxygens_on_Si": 0.44, "share_of_its_oxygens_on_Hf": 0.6}, "Y": {"effective_coordination_number": 5.62, "oxygen_bond_angstrom": 2.293, "share_of_its_oxygens_on_Si": 0.55, "share_of_its_oxygens_on_Hf": 0.45}}, "Si_O_Si_bridges": 43, "oxygens_on_one_Si": 10, "O_O_bonds": 0}, "structure_from_the_learned_potentials": {"cell_angstrom": [10.5, 10.5, 30.0], "elements": "O Si O O O Si Si Si Si O O Si O O O O Si O O O O O O Si O Si O O O O O Si O O O O Si O O Si O O Si O Si Si O O O Si Si Si Si O Si Si O Si O O O Si Si O O O O O O O O O O Hf O O O Hf Hf Hf O O O Hf O O O O Hf Hf Hf Hf O Hf Hf O O O O O Hf Hf O O O Hf Hf Hf O O O O O O O Hf O O O O O O O Hf O O Hf Hf Hf O O Hf O O O O Hf O O O O O O Hf O O O Ra O O O Y Ra Ra Ra O Ra Y Ra O O", "tags": "10011101111111000001100011010111011110101011100001010001110100000111000122221112212121111111212211222121222122221112111221121212211122112211221211111111111111111", "positions_angstrom": [[5.796, 4.841, 15.84], [4.524, 10.298, 5.885], [1.972, 4.996, 6.431], [3.439, 0.133, 9.815], [2.483, 6.294, 10.702], [6.168, 0.902, 12.489], [3.104, 3.962, 7.001], [0.349, 1.042, 13.568], [5.98, 7.343, 9.863], [0.971, 8.393, 10.338], [9.414, 0.953, 14.313], [1.962, 7.714, 11.457], [3.026, 8.99, 11.795], [10.449, 0.62, 12.012], [4.598, 0.019, 7.523], [3.506, 0.895, 5.222], [0.924, 6.164, 6.896], [7.426, 4.479, 6.278], [9.435, 8.549, 8.595], [4.061, 6.625, 14.821], [6.874, 7.679, 11.189], [1.912, 10.171, 6.827], [0.801, 6.593, 8.466], [9.848, 1.529, 6.229], [8.4, 6.334, 12.766], [7.406, 5.022, 12.55], [3.828, 8.836, 5.661], [8.962, 8.941, 12.02], [4.62, 3.964, 6.334], [0.644, 2.667, 13.864], [6.646, 7.211, 15.264], [10.427, 7.571, 9.412], [3.237, 8.404, 8.18], [7.7, 0.727, 12.042], [5.978, 5.385, 13.295], [4.86, 6.188, 10.074], [3.618, 10.449, 11.4], [7.57, 10.186, 7.478], [5.258, 2.946, 21.068], [2.565, 8.672, 6.705], [7.943, 3.735, 13.368], [9.697, 3.078, 6.636], [9.04, 0.003, 11.467], [7.059, 6.574, 8.914], [5.585, 6.107, 14.775], [2.15, 1.126, 6.105], [9.974, 0.565, 7.542], [9.91, 5.659, 6.512], [6.497, 2.114, 6.865], [3.538, 5.236, 9.984], [7.138, 0.727, 6.295], [8.44, 7.452, 11.576], [8.919, 4.444, 6.984], [8.658, 4.427, 8.603], [4.135, 9.626, 8.808], [7.289, 4.986, 9.291], [5.386, 8.776, 9.422], [3.918, 2.828, 12.156], [6.092, 4.233, 8.48], [1.365, 7.361, 12.862], [2.488, 2.455, 7.001], [8.942, 10.105, 8.361], [6.124, 3.7, 6.937], [1.508, 7.546, 6.222], [8.492, 1.073, 5.45], [7.277, 4.767, 10.925], [8.861, 0.162, 9.88], [9.415, 6.815, 10.449], [3.309, 4.565, 8.466], [6.03, 0.002, 5.349], [0.724, 1.404, 5.372], [3.116, 1.38, 12.001], [3.546, 2.737, 22.96], [5.296, 3.854, 23.241], [0.049, 5.264, 22.76], [5.289, 5.225, 24.71], [5.257, 8.409, 21.2], [7.141, 3.041, 20.09], [6.883, 6.589, 20.786], [7.049, 1.271, 24.351], [7.047, 0.014, 22.769], [1.667, 6.243, 20.369], [1.795, 10.475, 24.723], [4.616, 1.238, 17.881], [7.044, 7.988, 22.952], [6.915, 4.917, 19.706], [3.472, 8.161, 19.106], [0.2, 8.625, 19.072], [2.045, 9.679, 19.137], [3.46, 1.944, 20.794], [0.062, 7.473, 20.797], [9.286, 3.091, 14.815], [3.534, 5.265, 22.76], [8.527, 1.739, 17.521], [8.8, 3.853, 23.244], [8.793, 5.227, 24.711], [4.253, 1.997, 16.101], [3.476, 2.664, 18.954], [8.802, 10.475, 24.721], [5.297, 10.476, 24.724], [5.294, 9.106, 23.251], [3.394, 7.161, 20.942], [3.543, 0.013, 22.767], [1.85, 8.743, 21.185], [0.049, 2.738, 22.962], [3.54, 6.516, 24.345], [1.797, 3.855, 23.248], [0.002, 1.57, 21.147], [0.048, 0.015, 22.763], [0.042, 7.989, 22.955], [5.3, 2.418, 24.771], [1.789, 7.668, 24.775], [9.085, 9.002, 21.182], [2.126, 4.074, 16.686], [4.083, 0.234, 19.749], [3.548, 1.268, 24.351], [3.694, 3.365, 13.643], [8.944, 6.387, 20.546], [8.909, 2.967, 21.182], [1.799, 2.417, 24.778], [5.294, 7.665, 24.773], [7.086, 7.854, 19.145], [8.632, 3.408, 18.574], [7.041, 6.518, 24.34], [1.618, 0.753, 20.288], [7.039, 5.264, 22.756], [5.465, 9.172, 19.31], [8.794, 9.106, 23.247], [0.048, 1.266, 24.351], [6.894, 10.438, 19.798], [9.771, 4.833, 15.497], [8.6, 9.608, 19.315], [7.05, 2.739, 22.957], [8.79, 7.668, 24.772], [1.655, 3.019, 21.175], [10.246, 2.226, 16.628], [1.792, 9.106, 23.248], [3.542, 7.988, 22.961], [4.893, 6.047, 20.409], [2.454, 0.246, 17.466], [1.793, 5.226, 24.722], [8.798, 2.418, 24.778], [9.497, 0.945, 19.496], [0.042, 6.52, 24.345], [5.19, 10.302, 11.811], [7.634, 2.475, 15.868], [8.449, 10.177, 17.366], [1.744, 5.263, 14.198], [6.379, 2.134, 18.382], [5.226, 9.878, 17.393], [3.626, 3.932, 10.998], [5.701, 2.927, 14.689], [7.889, 9.497, 14.938], [8.097, 5.835, 17.139], [0.656, 4.174, 18.826], [6.034, 0.745, 14.086], [3.64, 9.259, 15.004], [1.942, 2.022, 15.998], [4.198, 5.046, 17.945], [1.554, 0.313, 14.349], [5.548, 2.399, 12.143]]}, "structure_after_r2SCAN": {"cell_angstrom": [10.5, 10.5, 30.0], "elements": "O Si O O O Si Si Si Si O O Si O O O O Si O O O O O O Si O Si O O O O O Si O O O O Si O O Si O O Si O Si Si O O O Si Si Si Si O Si Si O Si O O O Si Si O O O O O O O O O O Hf O O O Hf Hf Hf O O O Hf O O O O Hf Hf Hf Hf O Hf Hf O O O O O Hf Hf O O O Hf Hf Hf O O O O O O O Hf O O O O O O O Hf O O Hf Hf Hf O O Hf O O O O Hf O O O O O O Hf O O O Ra O O O Y Ra Ra Ra O Ra Y Ra O O", "tags": "10011101111111000001100011010111011110101011100001010001110100000111000122221112212121111111212211222121222122221112111221121212211122112211221211111111111111111", "positions_angstrom": [[5.622, 4.776, 15.734], [4.524, 10.298, 5.885], [1.972, 4.996, 6.431], [3.356, 0.102, 9.776], [2.468, 6.3, 10.735], [6.078, 0.85, 12.474], [3.104, 3.962, 7.001], [0.213, 1.041, 13.543], [5.97, 7.34, 9.836], [0.97, 8.403, 10.309], [9.281, 0.902, 14.28], [1.908, 7.724, 11.472], [2.973, 8.992, 11.807], [10.353, 0.649, 11.974], [4.598, 0.019, 7.523], [3.506, 0.895, 5.222], [0.924, 6.164, 6.896], [7.426, 4.479, 6.278], [9.435, 8.549, 8.595], [3.881, 6.567, 14.803], [6.862, 7.674, 11.154], [1.912, 10.171, 6.827], [0.801, 6.593, 8.466], [9.848, 1.529, 6.229], [8.339, 6.324, 12.748], [7.299, 5.04, 12.546], [3.828, 8.836, 5.661], [8.921, 8.932, 12.012], [4.62, 3.964, 6.334], [0.467, 2.667, 13.853], [6.417, 7.21, 15.24], [10.422, 7.571, 9.414], [3.237, 8.404, 8.18], [7.605, 0.697, 12.015], [5.859, 5.463, 13.208], [4.835, 6.204, 10.037], [3.534, 10.447, 11.366], [7.57, 10.186, 7.478], [5.0, 2.891, 21.086], [2.565, 8.672, 6.705], [7.795, 3.74, 13.361], [9.697, 3.078, 6.636], [8.959, -0.004, 11.461], [7.052, 6.57, 8.888], [5.407, 6.076, 14.717], [2.15, 1.126, 6.105], [9.974, 0.565, 7.542], [9.91, 5.659, 6.512], [6.497, 2.114, 6.865], [3.514, 5.25, 9.99], [7.138, 0.727, 6.295], [8.423, 7.438, 11.564], [8.919, 4.444, 6.984], [8.658, 4.427, 8.603], [4.135, 9.626, 8.808], [7.284, 4.989, 9.292], [5.395, 8.783, 9.395], [3.858, 2.824, 12.127], [6.092, 4.233, 8.48], [1.228, 7.415, 12.843], [2.488, 2.455, 7.001], [8.942, 10.105, 8.361], [6.124, 3.7, 6.937], [1.508, 7.546, 6.222], [8.492, 1.073, 5.45], [7.235, 4.764, 10.911], [8.81, 0.157, 9.867], [9.412, 6.804, 10.444], [3.309, 4.565, 8.466], [6.03, 0.002, 5.349], [0.724, 1.404, 5.372], [3.042, 1.39, 11.931], [3.273, 2.602, 22.948], [5.023, 3.718, 23.23], [-0.224, 5.129, 22.748], [5.016, 5.089, 24.698], [4.993, 8.327, 21.202], [6.882, 2.949, 20.03], [6.615, 6.5, 20.724], [6.776, 1.136, 24.339], [6.774, -0.121, 22.757], [1.415, 6.173, 20.305], [1.522, 10.339, 24.711], [4.325, 1.187, 17.855], [6.77, 7.853, 22.94], [6.64, 4.83, 19.67], [3.221, 8.145, 19.104], [-0.038, 8.563, 19.05], [1.792, 9.636, 19.135], [3.186, 1.944, 20.735], [-0.188, 7.382, 20.752], [9.114, 3.064, 14.812], [3.261, 5.129, 22.748], [8.326, 1.642, 17.471], [8.527, 3.717, 23.232], [8.52, 5.092, 24.699], [4.04, 1.878, 16.039], [3.2, 2.651, 18.918], [8.528, 10.34, 24.709], [5.024, 10.34, 24.712], [5.021, 8.97, 23.239], [3.133, 7.088, 20.887], [3.27, -0.122, 22.755], [1.577, 8.646, 21.189], [-0.224, 2.602, 22.95], [3.267, 6.38, 24.333], [1.524, 3.72, 23.236], [-0.253, 1.493, 21.125], [-0.225, -0.12, 22.751], [-0.231, 7.854, 22.943], [5.027, 2.282, 24.759], [1.516, 7.533, 24.763], [8.819, 8.886, 21.173], [1.93, 3.995, 16.586], [3.845, 0.222, 19.776], [3.275, 1.133, 24.339], [3.588, 3.366, 13.597], [8.698, 6.304, 20.456], [8.624, 2.862, 21.187], [1.526, 2.282, 24.766], [5.021, 7.53, 24.761], [6.816, 7.812, 19.143], [8.374, 3.278, 18.577], [6.768, 6.383, 24.328], [1.389, 0.674, 20.339], [6.766, 5.128, 22.744], [5.226, 9.18, 19.338], [8.521, 8.97, 23.235], [-0.225, 1.131, 24.339], [6.687, 10.41, 19.819], [9.552, 4.764, 15.587], [8.357, 9.532, 19.289], [6.777, 2.603, 22.945], [8.517, 7.532, 24.76], [1.366, 2.973, 21.16], [10.054, 2.127, 16.639], [1.519, 8.97, 23.236], [3.269, 7.853, 22.949], [4.624, 5.986, 20.342], [2.209, 0.221, 17.501], [1.52, 5.09, 24.71], [8.525, 2.283, 24.766], [9.285, 0.852, 19.49], [-0.231, 6.384, 24.333], [5.115, 10.3, 11.715], [7.46, 2.425, 15.844], [8.244, 10.087, 17.357], [1.57, 5.233, 14.132], [6.087, 2.063, 18.35], [4.984, 9.836, 17.44], [3.62, 3.92, 10.954], [5.526, 2.82, 14.708], [7.872, 9.315, 14.867], [7.761, 5.698, 17.202], [0.399, 4.081, 18.696], [5.909, 0.612, 14.054], [3.605, 9.248, 14.907], [1.735, 1.969, 15.947], [3.937, 5.028, 17.789], [1.449, 0.328, 14.284], [5.475, 2.362, 12.169]]}, "run_times": ["melt and quench of 2 cells with the learned potential PET-MAD, 64 runs (161 atoms): 4,298 to 8,013 s each on 4 vCPUs (AMD EPYC).", "r²SCAN relaxation, 128 runs (161 atoms): 317 to 2,439 s each on 16 vCPUs (AMD EPYC, Intel Xeon).", "HSE06 single point, 4 runs (161 atoms): 705 to 939 s each on 16 vCPUs (AMD EPYC, Intel Xeon)."]}